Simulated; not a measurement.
{"material": "amorphous Ge₂₁Si₉Se₄₅.₅Te₂₄.₅", "family": "chalcogenide glasses", "design": {"Ge": 21, "As": 0, "Sb": 0, "Si": 9, "Ga": 0, "chalcogens": {"Se": 65, "Te": 35}}, "nominal_atomic_percent": {"Ge": 21, "Si": 9, "Se": 45.5, "Te": 24.5}, "method": "A learned potential (a NEP fitted to r²SCAN-D3) cooled 16 melts of about 400 atoms from 1400 K at 0.5 K/ps in LAMMPS. The melts were cooled under 0.1 GPa, which was then released. The densities and neighbours are the potential's, at 300 K, over the 16 that stayed amorphous. The mean coordination counts an atom's neighbours, which lie within 1.18 times the sum of the covalent radii. The neighbours are counted in the same way. The rest are means over small cells, which the potential quenched faster. r²SCAN-D3 in the DFT code relaxed the atoms without spin, in a cell whose volume the potential had set, and HSE06 was run on the result. A gap lies between a cell's highest filled and lowest empty levels at Γ. The gap without tail states leaves about four orbitals per hundred atoms out of each band. The formation energy is from the elements' crystals, with no correction. The quench is many orders of magnitude faster than any real melt's, and the glass has no hydrogen or pores, so a deposited film may be denser or lighter. This composition may crystallise or unmix when it is really melted. In tests r²SCAN-D3 lowered the potential's resting cells by 20 to 75 meV/atom, so the potential's structures are approximate.", "check_against_measurements": {"summary": "This method's density was compared with 44 bulk chalcogenide glasses. It was 5% low on average and 12% low at worst, and a change between any two was off by 4.4% (root mean square). Between like glasses of one series it did no better than keeping the volume of an atom constant. The error follows the composition, for a reason that is unchecked. Ge–As–Se glasses with at most 25% Ge and at least 60% Se were 6 to 10% too light and GeS₂ 12%, while selenides with 33 to 40% Ge were within 2%, glasses with Ga within about 3%, and tellurides 0 to 5% too light. The number density is the same quantity over the known mean mass, so it has the same errors. No deposited film was compared, and nor was any gap, formation energy or coordination number.", "properties": {"density": {"bar": "met", "least_change_taken_as_resolved": "13%"}, "number density": {"bar": "met", "least_change_taken_as_resolved": "13%"}}}, "density_g_per_cm3": {"mean": 4.254, "standard_error": 0.012}, "atoms_per_nm3": {"mean": 30.148, "standard_error": 0.086}, "mean_coordination": {"mean": 2.621, "standard_error": 0.003}, "formation_energy_ev_per_atom": {"mean": -0.149, "standard_error": 0.004}, "r2scan_gap_ev": {"mean": 0.589, "standard_error": 0.123}, "r2scan_gap_without_tail_states_ev": {"mean": 1.401, "standard_error": 0.034}, "hse06_gap_ev": {"mean": 0.909, "standard_error": 0.171}, "hse06_gap_without_tail_states_ev": {"mean": 1.863, "standard_error": 0.039}, "each_glass_density_g_per_cm3": [4.274, 4.267, 4.198, 4.281, 4.266, 4.196, 4.343, 4.279, 4.258, 4.159, 4.287, 4.281, 4.187, 4.307, 4.256, 4.226], "neighbours": {"Ge": {"Ge": {"number": 0.125, "distance_angstrom": 2.531}, "Si": {"number": 0.002, "distance_angstrom": 2.373}, "Se": {"number": 2.609, "distance_angstrom": 2.408}, "Te": {"number": 1.159, "distance_angstrom": 2.647}}, "Si": {"Ge": {"number": 0.005, "distance_angstrom": 2.373}, "Se": {"number": 3.717, "distance_angstrom": 2.293}, "Te": {"number": 0.278, "distance_angstrom": 2.529}}, "Se": {"Ge": {"number": 1.204, "distance_angstrom": 2.408}, "Si": {"number": 0.735, "distance_angstrom": 2.293}, "Se": {"number": 0.008, "distance_angstrom": 2.392}, "Te": {"number": 0.082, "distance_angstrom": 2.593}}, "Te": {"Ge": {"number": 0.994, "distance_angstrom": 2.647}, "Si": {"number": 0.102, "distance_angstrom": 2.529}, "Se": {"number": 0.153, "distance_angstrom": 2.593}, "Te": {"number": 0.872, "distance_angstrom": 2.801}}}, "small_cells": {"asked": 6, "relaxed": 6, "with_hse06": 6, "whose_relaxation_ended_early": 0, "with_crystalline_order": 0}, "run_times": ["a learned potential's quench at 0.5 K/ps in LAMMPS, 4 melts to a run, 4 runs (400 atoms): 3,956 to 8,664 s each on 4 vCPUs (AMD EPYC, Intel Xeon).", "a learned potential's quench of 6 small cells in LAMMPS (81 atoms): 229 s on 4 vCPUs (AMD EPYC).", "r²SCAN-D3 relaxation, 6 runs (79 to 82 atoms): 470 to 723 s each on 16 vCPUs (Intel Xeon).", "r²SCAN-D3 single point, 6 runs (79 to 82 atoms): 11 to 31 s each on 16 vCPUs (AMD EPYC, Intel Xeon).", "HSE06 single point, 6 runs (79 to 82 atoms): 32 to 91 s each on 16 vCPUs (AMD EPYC, Intel Xeon)."]}